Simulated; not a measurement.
{"formula": "ZnCo2O4", "space_group": "Fd-3m", "property": "relaxed structure and ground state", "method": {"name": "r²SCAN+D3", "program": "dft", "in_general": "The crystal is relaxed with density functional theory in a plane-wave PAW code, using r²SCAN+D3, with spin. That is r²SCAN, a meta-GGA functional, with the D3(BJ) correction for dispersion forces. DFT starts from a learned potential's guess (PET-MAD or PET-OMat) where that lies near the starting structure, and from the starting structure too where the guess goes far. A few collinear magnetic orders are tried wherever a moment survives, and the relaxation keeps the starting symmetry unless such an order lowers it. All this is at 0 K, for perfectly ordered crystals, without zero-point energy, spin–orbit coupling or a Hubbard U. D3 adds an attraction between pairs of atoms, whose strength goes by their elements and their numbers of neighbours. It is used with Becke–Johnson damping and without its three-body term. D4 has one, but its pair terms differ too, since they depend on charges and have other fitted numbers. In the binding between layers, chains or molecules, that difference outweighed the triples in about half of 38 crystals that we compared. For some elements the pairs' strength can change abruptly with the number of neighbours, which put steps of up to 75 meV per atom in the energies of their measured crystals as we scaled the cells. Such steps turned up with Cr, Mn, Fe, Co, Ni, Ge, Mo, Tc, Ru, Pd, In, Sn, W, Re, Tl and Pb, though seldom with some of them."}, "notes": ["The dispersion term of r²SCAN+D3 can change abruptly with an atom's number of neighbours. As we scaled measured crystals' cells, this put steps of up to 15 meV per atom in the energies of some with Co. We didn't check this crystal or its elements' references for such a step. One could make its cell and energy wrong."], "values": {"volume_Å3_per_atom": 9.28, "density_g_per_cm3": 6.32, "formation_energy_eV_per_atom": -1.516, "band_gap_eV": 1.66, "least_direct_gap_eV": 1.66, "magnetic_order": "none"}, "structure": {"origin_choice": 2, "cell": {"a": 8.04}, "sites": [["Zn", "8a", 0.125, 0.125, 0.125], ["Co", "16d", 0.5, 0.5, 0.5], ["O", "32e", 0.264, 0.264, 0.264]], "relaxed_in": "r²SCAN+D3", "starting_structure": "a calculated one from the Materials Project", "before_relaxation": {"space_group": "Fd-3m", "origin_choice": 2, "cell": {"a": 8.067}, "sites": [["Zn", "8a", 0.125, 0.125, 0.125], ["Co", "16d", 0.5, 0.5, 0.5], ["O", "32e", 0.2641, 0.2641, 0.2641]]}}, "notes_on_the_results": {"notes": ["Relaxed ZnCo₂O₄: space group Fd-3m, 14 atoms in the primitive cell, 9.28 Å³ per atom, 6.32 g/cm³", "Neighbours: Zn has 4 O at 1.94 Å [ZnO₄ tetrahedron]. Co has 6 O at 1.90 Å [CoO₆ octahedron, angles 83 to 97°]. O has 3 Co at 1.90 Å and 1 Zn at 1.94 Å. The shortest Co–Co distance is 2.84 Å, Zn–Co 3.33 Å and Zn–Zn 3.48 Å.", "Formation energy: −1.516 eV per atom, from hcp Zn (space group P6_3/mmc), ferromagnetic fcc Co (space group Fm-3m; r²SCAN+D3 puts this form 24 meV per atom lower than hcp Co) and O₂ molecules.", "Magnetism: no moments. No lower state came from starting with parallel or opposed spins.", "Band gap (r²SCAN+D3): 1.66 eV, direct, at a point near k = (0.97, 0, 0). Here k is in the reciprocal axes of the conventional cell."]}, "run_times": {"this_calculation": ["r²SCAN+D3 single point, 7 runs: from 3 s (14 atoms, 4×4×4 k-mesh, light settings) to 39 s (28 atoms, 64 k-points, spin-polarised, light settings) on 4 vCPUs, summing to 1.8 min.", "r²SCAN+D3 relaxation (14 atoms, 4×4×4 k-mesh, 5 steps): 5 s on 4 vCPUs (AMD EPYC).", "r²SCAN+D3 single point (14 atoms, 128 k-points, spin-polarised, light settings): 9 s on 4 vCPUs (AMD EPYC).", "r²SCAN+D3 single point with band energies, 3 runs (14 atoms, 4×4×4 k-mesh): from 3 s (bands at 7 k-points) to 5 s (bands at 34 k-points) on 4 vCPUs (AMD EPYC), summing to 12 s.", "s-dftd3, D3 dispersion energies at several volumes (14 atoms): 2 s on 4 vCPUs (AMD EPYC).", "Together these used 8.9 vCPU-minutes."]}}